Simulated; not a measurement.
{"formula": "Cs3HS2O8", "space_group": "C2/m", "property": "refractive index and optical absorption", "method": {"name": "r²SCAN by independent particles, moved to HSE06's gap, without excitons, local fields, phonons or spin–orbit coupling", "program": "dft", "known_error": "In our tests on 54 crystals with direct gaps over 1.2 eV, it missed the refractive index measured below the gap by 3% on average, while Abbe numbers were about a quarter too high, and absorption near the edge was often only half the measured."}, "notes": ["The onsets share the error of HSE06's gap. In our tests on 19 crystals other than halides to which it gave over 6 eV, HSE06 missed the measured gap, mostly an edge of absorption, by 0.65 eV on average, and was usually too narrow.", "The remaining notes are on the crystal's structure and ground state.", "The gap in r²SCAN is typically 20 to 30% too narrow, by our tests."], "values": {"refractive_index_at_long_wavelengths": 1.58, "electronic_permittivity": 2.49, "refractive_index_at_589_nm": 1.59, "refractive_index_at_589_nm_by_polarisation": {"at 32° from c": 1.57, "along b": 1.59, "at 11° from a": 1.61}, "birefringence_at_long_wavelengths": 0.04, "birefringence_at_589_nm": 0.041, "abbe_number": 78, "onset_of_direct_absorption_at_1_per_μm_eV": 8.2, "onset_above_band_gap_eV": 0.96, "onset_of_direct_absorption_at_10_per_μm_eV": 8.73, "direct_absorption_at_589_nm_per_μm": 0, "efficiency_of_an_ideal_solar_cell_0.5_μm_thick_by_direct_absorption_percent": 0.0}, "structure": {"cell": {"a": 10.587, "b": 6.238, "c": 8.239, "beta": 111.2}, "sites": [["Cs", "2a", 0, 0, 0], ["Cs", "4i", 0.1974, 0, 0.613], ["H", "2b", 0, 0.5, 0], ["S", "4i", 0.4308, 0, 0.233], ["O", "4i", 0.3012, 0, 0.2589], ["O", "4i", 0.3978, 0, 0.0341], ["O", "8j", 0.0106, 0.3052, 0.3027]], "relaxed_in": "r²SCAN", "starting_structure": "a calculated one, made by putting other elements into a structure from the Materials Project or the Crystallography Open Database and relaxing it with the learned potential PET-OMat"}, "ground_state": {"method": "r²SCAN", "program": "dft", "energy_above_hull_meV_per_atom": 2, "magnetic_order": "none"}, "notes_on_the_results": {"notes": ["Every transition is moved up by 1.05 eV, which makes the least direct gap 7.25 eV, as in HSE06. That is also its band gap, to within 0.02 eV.", "The transition across r²SCAN's least direct gap, at Γ, is forbidden or nearly so: its Kane energy 2|p|²/m is under 0.01 eV. The first transition at that point whose mean Kane energy is 1 eV or more lies 1.53 eV higher.", "Direct absorption that is under 1 per μm, but can still matter in a thick piece, begins at the least direct gap of 7.25 eV.", "Some polarisation reaches 1 per μm at 8.13 eV, and at 8.28 eV all of them do, a spread of 0.14 eV. The first polarisation lies at 19° from a and the last at 51° from c, 79° apart.", "Up to 14 eV, the mean ε₂, smoothed by 0.1 eV, has a peak of 2.8 at 11.1 eV."]}, "run_times": {"this_property": ["HSE06 single point with band energies (14 atoms, 18 k-points, bands at 5 k-points): 7 s on 16 vCPUs (AMD EPYC).", "r²SCAN single point with independent-particle optics (14 atoms, 75 k-points, 99 bands, k·p interpolation between the k-points): 23 s on 4 vCPUs (AMD EPYC).", "r²SCAN single point with independent-particle optics (14 atoms, 75 k-points, 1 k-point for the optics, 34 empty bands): 20 s on 4 vCPUs (Intel Xeon).", "Together these used 4.7 vCPU-minutes."]}}